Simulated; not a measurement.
{"formula": "BaNiCuSi", "space_group": "P6_3mc", "property": "optical response and colour of a metal", "method": {"name": "r²SCAN", "program": "dft", "known_error": "In our tests on 21 metals, its reflectance near 633 nm missed the measured one by 4 percentage points in the median, but by 19 to 28 in copper, TiN and AuAl₂, and in an earlier test by 38 in VN."}, "notes": ["The spectrum is that of independent particles, without local fields or spin–orbit coupling. The free electrons' damping isn't calculated, but taken as 0.1 eV. The transitions between bands are smeared by 0.1 eV, and their lifetimes, which would smooth peaks and dips, are left out.", "A reflectance is a flat surface's at normal incidence, and the colour is that of its mirror reflection in daylight. They and ε are means over polarisations. The film is free-standing and has that mean ε, and the sunlight is AM1.5G. The sphere is far smaller than the wavelength, and a value for a range is a mean over photon energy.", "r²SCAN puts the filled d bands of Cu too high, so any transitions from them begin too low, in a true metal by some tenths of an eV.", "The lowest plasmon is taken as the first energy at which ε₁ rises through zero with an ε₂ under 2, or under 5 if that zero is sharp. The strongest peak of energy loss can lie far higher. Over 8 eV ε₁ often grazes zero, so the plasmon can be many eV wide, and another zero could have counted. Its energy hasn't been tested against measurement."], "values": {"unscreened_plasma_energy_of_free_electrons_eV": 4.68, "least_unscreened_plasma_energy_over_polarisations_eV": 1.51, "polarisation_of_plasmon_and_onset": "across c", "lowest_plasmon_eV": 11.05, "interband_onset_eV": null, "reflectance_percent": {"450 nm": 37, "550 nm": 50, "633 nm": 56, "650 nm": 56}, "permittivity_at_633_nm": {"ε1": -3.6, "ε2": 10}, "interband_ε2": {"0.5 eV": 30, "0.75 eV": 19, "1 eV": 18, "1.25 eV": 18, "1.5 eV": 14, "2 eV": 9.8, "3 eV": 5.9, "5 eV": 5.1}, "plasmonic_quality_−ε1/ε2_at_633_nm": 0.35, "colour_CIELAB": {"L*": 77, "a*": 0, "b*": 15, "C*": 15}, "sunlight_absorbed_by_an_opaque_piece_percent": 44, "daylight_through_a_10_nm_film_percent": 45, "width_of_hyperbolic_range_eV": 0.0, "absorption_of_a_small_sphere_in_water_um2_per_um3": {"400 to 700 nm": 30, "700 to 1350 nm": 6.2}, "mean_interband_ε2_from_800_to_2500_nm": 19}, "structure": {"cell": {"a": 4.094, "c": 11.265}, "sites": [["Ba", "2b", "1/3", "2/3", 0], ["Ni", "2b", "1/3", "2/3", 0.2787], ["Cu", "2b", "1/3", "2/3", 0.7213], ["Si", "2a", 0, 0, 0.2602]], "relaxed_in": "r²SCAN", "starting_structure": "a calculated one from the Open Quantum Materials Database"}, "ground_state": {"method": "r²SCAN", "program": "dft", "energy_above_hull_meV_per_atom": 36, "magnetic_order": "none"}, "notes_on_the_results": {"notes": ["The free electrons' plasma energy is 4.68 eV (5.6 across c and 1.5 along c). The plasmon is given for light polarised across c, where the crystal conducts best. That polarisation's ε₁ first rises through zero at 2.92 eV, but with an ε₂ of 5.0 that is too damped to count as a plasmon. With such a loss a zero counts only if its width is under a fifth of its energy, and this one's width is 1.13 eV. The lowest zero that is sharp, or has little loss, is the plasmon at 11.05 eV.", "Up to 8 eV, the mean ε₂ of the transitions between bands has local peaks of 8.0 at 4.2 eV and 6.2 at 5.8 eV. For light polarised across c, the ε₂ of the transitions between bands is already over 1 at 0.3 eV, the lowest energy that is looked at, so no onset is given. A clear window, in which it stays under 1 just above the plasmon, is looked for only where the plasmon lies under 5 eV.", "At 633 nm, by axis, ε is −8.0 + 9.5i across c and 5.3 + 12i along c. Depending on the polarisation, it reflects 64% across c and 39% along c, a contrast of 24 points by the unrounded values.", "Between 0.5 and 5 eV, a small sphere of it in water absorbs with its most prominent peak at 2.61 eV, where its cross-section for each volume is 43 μm² per μm³ and ε is −2.6 + 5.1i for the polarisation that absorbs most. By 5 eV that cross-section has risen further, to 72. The sphere's plasmon needs ε₁ near −3.5 and a small ε₂.", "From 0.3 eV, the lowest energy that is looked at, to 2.91 eV, ε₁ is negative for one polarisation and positive for another, and that is the widest of several such stretches. But to count as hyperbolic it has to be larger in size than ε₂ in both, and no such range is 0.05 eV wide. Within that stretch it comes nearest at 0.80 eV, where ε is −40 + 28i across c and 13 + 14i along c."]}, "run_times": {"this_property": ["r²SCAN single point with independent-particle optics (8 atoms, 484 k-points, 121 bands, k·p interpolation between the k-points): 2.0 min on 4 vCPUs (AMD EPYC)."]}}